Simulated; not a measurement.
{"what": "The passage of one Al atom through monolayer 1H-MoS₂ with two neighbouring empty S columns.", "series": ["Metals through monolayer 1H-MoS₂ with two neighbouring empty S columns (the metal changes)", "Al through openings in monolayer 1H-MoS₂ (the opening changes)"], "method": "Plane-wave PAW DFT in our DFT code, with a smooth cutoff about 450 eV, Gaussian smearing of 0.01 eV, a dipole correction and a search for lower electronic states at each minimum and top. Structures, and every value that names no other method, are from r²SCAN+rVV10 on Γ alone, at its own lattice constant. The values of HSE06+rVV10, rev-vdW-DF2, RPBE are single points at those structures, and not their own minima or saddles. HSE06's rVV10 has our DFT code's own fitted damping. RPBE has no dispersion. Each value under energies includes the change that r²SCAN+rVV10 gave on a Γ-centred 3×3 k-mesh. The periodic cell is neutral, with one guest, and the sheet free-standing, with no substrate, metal film or field. Energies are static, with no zero-point or thermal terms, and with collinear spin and no spin–orbit coupling.", "search": "The learned potential PET-MAD-S 1.6 proposed the structures: it dropped the atom on up to ten spots of each face (or of one, where they're alike) and put it at 16 random places in the sheet, all within 3.0 Å of the defect's middle, and relaxed 14 ways through, of which 2 had their minima relaxed in DFT. The minima and tops given here were then relaxed in r²SCAN+rVV10, with every atom free and the cell fixed, the tops by a climbing elastic band. The atom was also dropped into the widest channel, and straight over the potential's best landing, in r²SCAN+rVV10 itself. The path is the lowest over all those hops, which may be joined through copies by symmetry. Hops that looked far lower than the highest weren't climbed. No search was made for a path on which one of the sheet's atoms goes on in the guest's place, so a lower route may exist. Bands were split at their relaxed dips, which then count as stops. The landings and the path were chosen on the coarser k-mesh. In choosing the deepest minimum, two more within 0.15 eV of the lowest were also compared on the finer one.", "lab_check": "The barriers are unchecked, as we found no measured one for a metal's passage through a known opening. Against related measurements, mostly on supported sheets or bulk crystals, r²SCAN+rVV10 missed two of our marks. Taking a top under the free atom's energy plus 0.3 eV as passable, it gave 4 of 5 reported outcomes (3 of them inferred with DFT's help), but not the only one that was blocked, Au at bilayer silica. For K on graphene it gave a binding 46% (0.46 eV) stronger, and a height just over 7% lower, than those on graphite, against marks of 25% and 7%. It met our marks on 6 bond lengths in graphene's holes (1.2% off on average; 4 are EXAFS fits of N-doped carbon powders) and on adatoms' sites and magnetism (5 of 6 right, but not Co's site).", "known_errors": "The search can miss a lower path or minimum. A second one, with other random starts and twice the effort, moved 5 of 58 random cases' barriers by over 0.1 eV: one down by 0.4 eV (53%), and four up by 8 to 14%. Another learned potential led DFT to a barrier over 0.1 eV lower in 2 of 27 (by 4 to 5%), and to such a deeper minimum in 1 of 28 (by 7% of its binding). Cells about twice as large moved 10 barriers by 0.05 eV on average (1.5% of their mean, but 45% of the smallest), and their binding energies by up to 7%, though the cases that depend most on the k-mesh weren't among them. In 4 cases VASP, on the same structures, differed by up to 0.02 eV in the barrier (at most 8%) and up to 0.13 eV in the binding energy (29% of that one).", "definitions": "A minimum counts if the guest has pulled none of the sheet's atoms from its place and lies within 3.8 Å of the defect's axis, or else only where no other was found. A landing is the lowest such one that an atom dropped from that side relaxed into, which can lie within the sheet, or at which the proposed paths stopped at over 2.1 Å from the middle on that side, if the way from there has the same top. A barrier is the path's top over that landing, so it leaves out the energy to get away again afterwards. The binding energy is the free atom's and the empty sheet's, less that of the deepest minimum that counts, which needn't lie on the path. A height is over the sheet's middle plane, as that lies about the atom. The solid metal is fcc Al. Where the atom slides on from such a landing, over humps of under 0.1 eV, to a minimum that still lies over 0.2 Å on its side, that is the landing instead.", "empty_sheet": {"cell": "Mo27S50", "unstrained_lattice_constant_A": 3.172, "faces_are_alike": true, "widest_straight_channel_radius_to_the_nuclei_A": 1.66, "cell_moment_muB": {"r²SCAN+rVV10": 0.0, "HSE06+rVV10": 0.0, "rev-vdW-DF2": 0.0, "RPBE": 0.0}, "highest_filled_and_lowest_empty_level_from_the_upper_vacuum_eV": {"r²SCAN+rVV10": [-6.01, -5.29], "HSE06+rVV10": [-6.29, -5.13]}, "about": "This is the lowest form that was found from starts near the plain cut. One whose atoms have hopped to other sites could be lower.", "largest_move_as_the_opening_relaxed_A": 0.32}, "free_atom_moment_muB": {"r²SCAN+rVV10": 1.0, "HSE06+rVV10": 1.0, "rev-vdW-DF2": 1.0, "RPBE": 1.0}, "outcome": "From above the atom can stop at a height of 2.8 Å, but a way that never rises more than 0.1 eV above that leads on to a minimum that is 0.46 eV lower, in r²SCAN+rVV10 on the coarser k-mesh. So that minimum is taken as the landing. In r²SCAN+rVV10 the opening holds the atom 1.7 eV more tightly than the perfect sheet does, so getting away costs more than passing.", "energies": {"barrier_from_above_eV": {"r²SCAN+rVV10": 1.24, "HSE06+rVV10": 1.11, "rev-vdW-DF2": 1.28, "RPBE": 1.35}, "binding_energy_eV": {"r²SCAN+rVV10": 3.3, "HSE06+rVV10": 3.71, "rev-vdW-DF2": 2.93, "RPBE": 2.39}, "top_over_the_free_atom_eV": {"r²SCAN+rVV10": -2.07, "HSE06+rVV10": -2.6, "rev-vdW-DF2": -1.65, "RPBE": -1.04}, "deepest_minimum_over_the_solid_metal_eV": {"r²SCAN+rVV10": 0.43}, "top_over_the_solid_metal_eV": {"r²SCAN+rVV10": 1.67}, "deepest_minimum_over_an_adatom_on_the_perfect_sheet_eV": {"r²SCAN+rVV10": -1.73, "HSE06+rVV10": -2.03, "rev-vdW-DF2": -1.43, "RPBE": -1.4}, "top_over_an_adatom_on_the_perfect_sheet_eV": {"r²SCAN+rVV10": -0.49, "HSE06+rVV10": -0.91, "rev-vdW-DF2": -0.15, "RPBE": -0.05}}, "agreement": {"barrier_from_above": "The 4 functionals span 0.24 eV (19% of r²SCAN+rVV10's value), and agree on the sign.", "binding_energy": "The 4 functionals span 1.32 eV (40% of r²SCAN+rVV10's value), and agree on the sign.", "top_over_the_free_atom": "The 4 functionals span 1.56 eV (75% of r²SCAN+rVV10's value), and agree on the sign."}, "rates": {"about": "log₁₀ of the passages a second of an atom at the upper landing, by Arrhenius's law with an assumed, and not calculated, attempt frequency of 10¹³ per second. It leaves out getting away on the far side, and the atom's leaving by easier ways.", "at_100_C": {"r²SCAN+rVV10": -3.7, "HSE06+rVV10": -2.0, "rev-vdW-DF2": -4.3, "RPBE": -5.2, "spread_in_decades": 3.2}, "at_400_C": {"r²SCAN+rVV10": 3.7, "HSE06+rVV10": 4.7, "rev-vdW-DF2": 3.4, "RPBE": 2.9, "spread_in_decades": 1.8}}, "landing_from_above": {"height_A": 1.51, "nearest_neighbours_A": {"S": [2.35], "Mo": [2.5, 2.52, 2.62]}, "guest_hirshfeld_moment_muB": 0.04, "guest_bader_charge_e": 1.31, "largest_move_of_a_sheet_atom_A": 0.56, "cell_moment_muB": {"r²SCAN+rVV10": 1.0, "HSE06+rVV10": 1.0, "rev-vdW-DF2": 1.0, "RPBE": 1.0}, "highest_filled_and_lowest_empty_level_from_the_upper_vacuum_eV": {"r²SCAN+rVV10": [-5.54, -5.12], "HSE06+rVV10": [-5.86, -5.03]}}, "top_of_the_path": {"height_A": -0.09, "nearest_neighbours_A": {"S": [2.32], "Mo": [2.38, 2.41, 2.56, 2.73]}, "guest_hirshfeld_moment_muB": 0.01, "guest_bader_charge_e": 1.52, "sheet_bonds_opened": ["Mo–Mo from 2.82 to 3.90 Å"], "sheet_bonds_made": ["Mo–S from 3.94 to 2.71 Å"], "largest_move_of_a_sheet_atom_A": 1.39, "cell_moment_muB": {"r²SCAN+rVV10": 1.0, "HSE06+rVV10": 1.0, "rev-vdW-DF2": 1.0, "RPBE": 1.0}, "highest_filled_and_lowest_empty_level_from_the_upper_vacuum_eV": {"r²SCAN+rVV10": [-5.55, -5.02], "HSE06+rVV10": [-5.9, -4.89]}, "energy_of_bending_the_sheet_alone_eV": 3.06}, "path": {"about": "From above to below, in r²SCAN+rVV10, without the finer mesh. Energies count from the landing from above, and the images' include the smearing's entropy.", "steps": [{"minimum_eV": 0.0, "height_A": 1.51, "nearest_neighbours_A": {"S": [2.35], "Mo": [2.5, 2.52, 2.62]}}, {"hop": "climbed", "top_eV": 1.23, "images_height_A": [1.51, 1.36, 0.71, -0.09, -0.63, -1.26, -1.51], "images_eV": [0.0, 0.38, 1.12, 1.23, 0.92, 0.17, 0.0], "images_cell_moment_muB": [1.0, 1.0, 1.0, 1.0, 1.0, 1.0, 1.0]}, {"minimum_eV": 0.0, "height_A": -1.51, "nearest_neighbours_A": {"S": [2.35], "Mo": [2.5, 2.52, 2.62]}}], "crosses_this_far_from_the_axis_A": 1.4}, "structures": {"about": "Cartesian positions in Å, from r²SCAN+rVV10, of the guest and of 24 of the sheet's atoms about its way.", "cell": [[14.276, 8.242, 0.0], [-14.276, 8.242, 0.0], [0.0, 0.0, 17.0]], "empty": ["Mo 2.15 -0.56 0.00", "S 3.81 -1.35 1.55", "S 3.81 -1.35 -1.55", "S -3.83 1.38 1.56", "S -3.83 1.38 -1.55", "Mo -0.66 -0.38 0.00", "Mo -2.22 2.19 0.00", "S -2.34 4.01 1.55", "S -2.34 4.01 -1.55", "Mo 0.59 2.14 0.00", "S 2.14 1.23 1.56", "S 2.14 1.23 -1.56", "Mo -0.80 4.97 0.00", "S 0.73 3.98 1.55", "S 0.73 3.98 -1.55", "Mo 3.86 2.23 0.00", "Mo -2.27 -3.11 0.00", "S -0.71 -4.01 1.56", "S -0.72 -4.01 -1.55", "Mo 0.79 -3.02 0.00", "S -5.46 -1.34 -1.54", "Mo -3.82 -0.41 0.00", "S -2.11 -1.22 1.58", "S -2.11 -1.22 -1.58"], "landing_from_above": ["Al -1.10 0.85 1.51", "Mo 2.21 -0.52 0.08", "S 3.86 -1.38 1.59", "S 3.80 -1.33 -1.51", "S -3.90 1.40 1.57", "S -3.88 1.40 -1.57", "Mo -0.41 -0.85 -0.18", "Mo -2.40 2.39 0.00", "S -2.43 4.14 1.58", "S -2.36 4.16 -1.58", "Mo 0.67 2.20 0.13", "S 2.31 1.31 1.63", "S 2.15 1.25 -1.48", "Mo -0.81 5.01 0.04", "S 0.76 4.06 1.62", "S 0.72 3.98 -1.47", "Mo 3.90 2.25 0.03", "Mo -2.32 -3.18 -0.04", "S -0.74 -4.09 1.52", "S -0.75 -4.10 -1.59", "Mo 0.76 -3.12 -0.05", "S -5.44 -1.32 -1.54", "Mo -3.79 -0.40 -0.02", "S -2.04 -1.31 1.57", "S -2.17 -1.34 -1.64"], "top_of_the_path": ["Al -1.27 0.51 0.02", "Mo 2.26 -0.60 0.03", "S 3.85 -1.41 1.54", "S 3.83 -1.36 -1.59", "S -3.99 1.50 1.56", "S -3.91 1.47 -1.58", "Mo -0.08 -1.52 0.56", "Mo -2.48 2.55 0.03", "S -2.43 4.24 1.64", "S -2.41 4.23 -1.59", "Mo 0.57 2.29 0.06", "S 2.20 1.28 1.55", "S 2.13 1.28 -1.49", "Mo -0.84 5.05 0.04", "S 0.70 4.05 1.61", "S 0.67 4.02 -1.53", "Mo 3.87 2.25 0.00", "Mo -2.36 -3.17 0.06", "S -0.66 -3.97 1.58", "S -0.78 -4.13 -1.58", "Mo 1.01 -3.42 -0.14", "S -5.43 -1.31 -1.56", "Mo -3.87 -0.32 0.01", "S -2.33 -1.26 1.67", "S -1.86 -1.27 -1.34"]}, "run_times": ["relaxation with r²SCAN+rVV10 in our DFT code (3 atoms): 6 s on 8 vCPUs (AMD EPYC).", "starting structures, relaxed by the learned potential PET-MAD-S 1.6 (77 atoms): 58 s on 4 vCPUs (AMD EPYC).", "r²SCAN+rVV10 relaxations in our DFT code, with searches for lower electronic states, 27 runs (77 to 78 atoms): 103 to 491 s each on 16 vCPUs (AMD EPYC, Intel Xeon).", "a search for resting places and paths, by the learned potential PET-MAD-S 1.6 (78 atoms): 1,333 s on 8 vCPUs (AMD EPYC).", "r²SCAN+rVV10 climbing elastic band in our DFT code, with a search for lower electronic states at its top, 3 runs (78 atoms): 1,617 to 2,411 s each on 16 vCPUs (AMD EPYC, Intel Xeon).", "single points in our DFT code, with searches for lower electronic states, by r²SCAN+rVV10, rev-vdW-DF2, RPBE, 6 runs (1 to 78 atoms): 148 to 2,058 s each on 16 vCPUs (AMD EPYC, AMD EPYC 9755, Intel Xeon).", "HSE06+rVV10 single point in our DFT code, started from r²SCAN+rVV10's, with searches for lower electronic states (78 atoms): 45 s on one H100.", "HSE06+rVV10 single point in our DFT code, started from r²SCAN+rVV10's, with searches for lower electronic states, 3 runs (1 to 78 atoms): 21 to 68 s each on one H200.", "single points in our DFT code, with searches for lower electronic states, by r²SCAN+rVV10 (77 atoms): 393 s on 16 vCPUs (Intel Xeon).", "r²SCAN+rVV10 relaxation of the solid metal in our DFT code (1 atoms): 6 s on 8 vCPUs (AMD EPYC)."]}